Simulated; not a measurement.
{"formula": "La4SnPSe2", "space_group": "P2/m", "property": "electric field gradients and quadrupole couplings", "method": {"name": "r²SCAN+rVV10", "program": "dft", "known_error": "In our tests on 74 crystals, 83 quadrupole couplings of various elements lay typically 10% from the measured ones, and within 25% four times in five, though small ones can be far off."}, "notes": ["The gradients are for atoms at rest. Vzz is the tensor's principal value of largest size. A coupling is the size of eQVzz/h, for the isotope's tabulated quadrupole moment Q (Stone, IAEA, INDC(NDS)-0833, 2021). A site's number counts its element's sites in the structure's order.", "Spin–orbit coupling is left out, which can move the gradients at and beside Sn. In our tests it moved some heavy elements' by next to nothing, and Bi's in Bi₂Se₃ by over half."], "caution": "Some of these results are doubtful; see the notes after them.", "values": {"sites": {"La1": {"Vzz_1e21_V_per_m2": -2.63, "asymmetry": 0.28, "Vzz_axis": "along its bonds to Se and Sn", "isotope": "139La", "quadrupole_coupling_size_MHz": 13.1, "highest_NQR_line_MHz": 2.78}, "La2": {"Vzz_1e21_V_per_m2": 2.61, "asymmetry": 0.6, "Vzz_axis": "along its bonds to P and Se", "isotope": "139La", "quadrupole_coupling_size_MHz": 13.0, "highest_NQR_line_MHz": 2.68}, "Sn": {"Vzz_1e21_V_per_m2": -1.0, "asymmetry": 0.29}, "P": {"Vzz_1e21_V_per_m2": 0.72, "asymmetry": 0.63}, "Se1": {"Vzz_1e21_V_per_m2": -2.8, "asymmetry": 0.55}, "Se2": {"Vzz_1e21_V_per_m2": -2.23, "asymmetry": 0.21}}}, "structure": {"cell": {"a": 7.598, "b": 4.398, "c": 7.619, "beta": 109.51}, "sites": [["La", "2m", 0.2406, 0, 0.7382], ["La", "2n", 0.2489, 0.5, 0.2587], ["Sn", "1a", 0, 0, 0], ["P", "1f", 0, 0.5, 0.5], ["Se", "1e", 0.5, 0.5, 0], ["Se", "1g", 0.5, 0, 0.5]], "relaxed_in": "r²SCAN+rVV10", "starting_structure": "a calculated one from the Alexandria database"}, "ground_state": {"method": "r²SCAN+rVV10", "program": "dft", "energy_above_hull_meV_per_atom": 44, "magnetic_order": "none"}, "notes_on_the_results": {"notes": ["At Sn, P, Se1 and Se2, a coarser mesh of k-points may change the gradient by up to a quarter, or by 0.04 × 10²¹ V/m² where it is small."]}, "run_times": {"this_property": ["r²SCAN+rVV10 single point with electric field gradients, 2 runs (8 atoms): 28 s (768 k-points) and 34 s (1,760 k-points) on 16 vCPUs (AMD EPYC)."]}}